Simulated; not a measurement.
{"formula": "MgRh2Si", "space_group": "P4/mmm", "property": "optical response and colour of a metal", "method": {"name": "r²SCAN", "program": "dft", "known_error": "In our tests on 21 metals, its reflectance near 633 nm missed the measured one by 4 percentage points in the median, but by 19 to 28 in copper, TiN and AuAl₂, and in an earlier test by 38 in VN."}, "notes": ["The spectrum is that of independent particles, without local fields or spin–orbit coupling. The free electrons' damping isn't calculated, but taken as 0.1 eV. The transitions between bands are smeared by 0.1 eV, and their lifetimes, which would smooth peaks and dips, are left out.", "A reflectance is a flat surface's at normal incidence, and the colour is that of its mirror reflection in daylight. They and ε are means over polarisations. The film is free-standing and has that mean ε, and the sunlight is AM1.5G. The sphere is far smaller than the wavelength, and a value for a range is a mean over photon energy.", "The lowest plasmon is taken as the first energy at which ε₁ rises through zero with an ε₂ under 2, or under 5 if that zero is sharp. The strongest peak of energy loss can lie far higher. Over 8 eV ε₁ often grazes zero, so the plasmon can be many eV wide, and another zero could have counted. Its energy hasn't been tested against measurement."], "structure": {"cell": {"a": 2.927, "c": 6.369}, "sites": [["Mg", "1a", 0, 0, 0], ["Rh", "2h", 0.5, 0.5, 0.2825], ["Si", "1b", 0, 0, 0.5]], "relaxed_in": "r²SCAN", "starting_structure": "a calculated one from the Open Quantum Materials Database"}, "values": {"unscreened_plasma_energy_of_free_electrons_eV": 4.91, "least_unscreened_plasma_energy_over_polarisations_eV": 4.75, "polarisation_of_plasmon_and_onset": "none, as they are those of the mean ε", "lowest_plasmon_eV": 19.12, "interband_onset_eV": null, "reflectance_percent": {"450 nm": 47, "550 nm": 50, "633 nm": 53, "650 nm": 53}, "permittivity_at_633_nm": {"ε1": -0.16, "ε2": 17}, "interband_ε2": {"0.5 eV": 19, "0.75 eV": 17, "1 eV": 19, "1.25 eV": 25, "1.5 eV": 21, "2 eV": 16, "3 eV": 11, "5 eV": 6.3}, "plasmonic_quality_−ε1/ε2_at_633_nm": 0.01, "colour_CIELAB": {"L*": 76, "a*": 2, "b*": 3, "C*": 4}, "sunlight_absorbed_by_an_opaque_piece_percent": 45, "daylight_through_a_10_nm_film_percent": 29, "width_of_hyperbolic_range_eV": 0.0, "absorption_of_a_small_sphere_in_water_um2_per_um3": {"400 to 700 nm": 18, "700 to 1350 nm": 5.9}, "mean_interband_ε2_from_800_to_2500_nm": 20}, "ground_state": {"method": "r²SCAN", "program": "dft", "energy_above_hull_meV_per_atom": 9, "magnetic_order": "none"}, "notes_on_the_results": {"notes": ["The free electrons' plasma energy is 4.91 eV (4.8 across c and 5.2 along c). The mean ε₁ first rises through zero at 1.00 eV, but with an ε₂ of 22 that is too damped to count as a plasmon. The lowest zero that is sharp, or has little loss, is the plasmon at 19.12 eV.", "Up to 8 eV, the mean ε₂ of the transitions between bands has a local peak of 25 at 1.2 eV. It is already over 1 at 0.3 eV, the lowest energy that is looked at, so no onset is given. A clear window, in which it stays under 1 just above the plasmon, is looked for only where the plasmon lies under 5 eV.", "At 633 nm, by axis, ε is 3.3 + 18i across c and −7.1 + 15i along c. Depending on the polarisation, it reflects 49% across c and 60% along c, a contrast of 11 points.", "The absorption of a small sphere of it in water has no strong, clear peak between 0.5 and 5 eV, but rises to 48 μm² per μm³ by 5 eV. The sphere's plasmon needs ε₁ near −3.5 and a small ε₂.", "From 0.98 eV to 2.71 eV, ε₁ is negative for one polarisation and positive for another, and that is the widest of several such stretches. But to count as hyperbolic it has to be larger in size than ε₂ in both, and no such range is 0.05 eV wide. Within that stretch it comes nearest at 1.30 eV, where ε is 7.2 + 19i across c and −14 + 37i along c.", "The remaining notes are on the crystal's structure and ground state.", "The crystal lies 9 meV per atom above another structure of this formula, one from the Materials Project in space group Fm-3m."]}, "run_times": {"this_property": ["r²SCAN single point with independent-particle optics (4 atoms, 1,152 k-points, 53 bands, k·p interpolation between the k-points): 44 s on 4 vCPUs (AMD EPYC)."]}}